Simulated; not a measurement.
{"formula": "CdZnTe2", "space_group": "P-4m2", "property": "effective masses", "method": {"name": "r²SCAN+rVV10 without spin–orbit coupling or phonons, as the bare bands' conductivity masses, averaged over each edge's carriers at 300 K", "program": "The DFT code and BoltzTraP2 26.3.1", "known_error": "In our tests against HSE06 with spin–orbit coupling, r²SCAN's mean masses were 8% off for the electrons of 12 semiconductors and 13% off for the holes of nine, which were mostly too light."}, "notes": ["A carrier's mass is the harmonic mean over directions.", "The distance to the next band is the least at one k-point, among the states within 0.1 eV of the edge.", "Spin–orbit coupling on its heavy atoms can change the masses markedly.", "Spin–orbit coupling splits a degenerate valence top, and can make the holes' density-of-states mass lighter.", "The remaining notes are on the crystal's structure and ground state.", "The gap in r²SCAN+rVV10 is typically 20 to 30% too narrow, by our tests.", "With spin–orbit coupling a gap in r²SCAN+rVV10 is usually too narrow, so it needn't be nearer the real one than the gap without."], "values": {"electron_mass_mₑ": 0.11, "electron_masses_by_direction_mₑ": {"in the ab plane": 0.11, "along c": 0.12}, "electron_density_of_states_mass_mₑ": 0.11, "effective_density_of_conduction_states_at_300_K_per_cm3": 8.7e+17, "conduction_bottom_at": "Γ", "distance_to_the_next_conduction_band_eV": 1.28, "hole_mass_mₑ": 0.49, "hole_masses_by_direction_mₑ": {"in the ab plane": 0.46, "along c": 0.56}, "hole_density_of_states_mass_mₑ": 1.0, "effective_density_of_valence_states_at_300_K_per_cm3": 2.7e+19, "valence_top_at": "Γ", "distance_to_the_next_valence_band_eV": 0.0}, "structure": {"cell": {"a": 4.436, "c": 6.346}, "sites": [["Cd", "1a", 0, 0, 0], ["Zn", "1c", 0.5, 0.5, 0.5], ["Te", "2g", 0, 0.5, 0.2705]], "relaxed_in": "r²SCAN+rVV10", "starting_structure": "a calculated one from the Open Quantum Materials Database"}, "ground_state": {"method": "r²SCAN+rVV10", "program": "dft", "energy_above_hull_meV_per_atom": 12, "magnetic_order": "none"}, "notes_on_the_results": {"notes": ["Two bands meet at the valence top.", "The remaining notes are on the crystal's structure and ground state.", "Another structure of this formula, one from the Materials Project in space group I-42d, lies 8 meV per atom below the crystal."]}, "run_times": {"this_property": ["r²SCAN+rVV10 single point with band energies, 6 runs (4 atoms, 72 k-points): from 8 s (bands at 50 k-points) to 17 s (bands at 252 k-points) on 4 vCPUs (AMD EPYC), summing to 75 s.", "BoltzTraP2, band interpolation and Boltzmann transport (4 atoms, 4 bands, 652 irreducible k-points): 24 s on 4 vCPUs (AMD EPYC).", "Together these used 6.6 vCPU-minutes."]}}